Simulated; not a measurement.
{"formula": "Ge5Si11", "space_group": "Cm", "property": "point defect", "of": {"defect": "N on Ge's site", "site": ["Ge", "2a", 0.528, 0, 0.6073]}, "method": {"name": "DD-RSH-CAM supercell at one k-point, with the atoms held where r²SCAN left them after a search in PBEsol, and corrected for its size", "program": "Our DFT code for the hybrid's energies, with VASP 6.6.1 for the search and the defect's orbitals, our DFT code for the band gap and the permittivities, and pydefect 0.10.1 for the correction", "known_error": "Seventeen donors' levels were 0.19 eV from measured ones on average, but the six deeper than 0.1 eV were 0.4 off and the worst 1.7. Those checks against measurement, and any on this hybrid's levels in the notes, took its energies from VASP, and weren't repeated with our DFT code's, which are used here."}, "notes": ["Only the nearest neighbours are listed, so longer bonds may be left out."], "values": {"host_band_gap_eV": 0.98, "stable_charges": [1, 0, -1], "transition_levels": [{"charges": "+1/0", "above_valence_band_eV": 0.13, "below_conduction_band_eV": 0.84}, {"charges": "0/-1", "above_valence_band_eV": 0.63, "below_conduction_band_eV": 0.35}]}, "structure": {"cell": {"a": 27.809, "b": 3.895, "c": 13.492, "beta": 113.83}, "sites": [["Ge", "2a", 0, 0, 0], ["Ge", "2a", 0.028, 0, 0.3565], ["Ge", "2a", 0.1241, 0, 0.4375], ["Ge", "2a", 0.4036, 0, 0.1725], ["Ge", "2a", 0.528, 0, 0.6073], ["Ge", "2a", 0.6534, 0, 0.0443], ["Ge", "2a", 0.7478, 0, 0.6263], ["Ge", "2a", 0.7795, 0, 0.4808], ["Ge", "2a", 0.8702, 0, 0.0582], ["Ge", "2a", 0.9038, 0, 0.9169], ["Si", "2a", 0.0295, 0, 0.8557], ["Si", "2a", 0.1222, 0, 0.9321], ["Si", "2a", 0.1537, 0, 0.7935], ["Si", "2a", 0.1549, 0, 0.2944], ["Si", "2a", 0.2475, 0, 0.3697], ["Si", "2a", 0.2467, 0, 0.8731], ["Si", "2a", 0.279, 0, 0.2312], ["Si", "2a", 0.2797, 0, 0.7366], ["Si", "2a", 0.372, 0, 0.3137], ["Si", "2a", 0.3721, 0, 0.8071], ["Si", "2a", 0.4039, 0, 0.6694], ["Si", "2a", 0.497, 0, 0.7498], ["Si", "2a", 0.4976, 0, 0.2463], ["Si", "2a", 0.5304, 0, 0.1109], ["Si", "2a", 0.623, 0, 0.1881], ["Si", "2a", 0.6228, 0, 0.6863], ["Si", "2a", 0.6539, 0, 0.5482], ["Si", "2a", 0.7482, 0, 0.1236], ["Si", "2a", 0.7762, 0, 0.9805], ["Si", "2a", 0.8741, 0, 0.5619], ["Si", "2a", 0.9033, 0, 0.4206], ["Si", "2a", 0.9959, 0, 0.4966]], "relaxed_in": "r²SCAN", "starting_structure": "a calculated one from the Open Quantum Materials Database"}, "ground_state": {"method": "r²SCAN", "program": "our DFT code", "energy_above_hull_meV_per_atom": 7, "magnetic_order": "none"}, "notes_on_the_results": {"notes": ["Charges from +1 to −1 were calculated, in a supercell of 96 atoms whose images lie 11.7 Å apart. There, at one mean-value k-point, away from Γ, VASP relaxed 13 defect structures with PBEsol, and then, with r²SCAN, the best at each charge that the defect held. A relaxation stops, often at its first step in the second functional, once it is predicted to gain under 4 meV more in the first or 8 meV in the second, and that gain is counted. One that runs out of steps may have up to 50 meV left. The size correction (after Kumagai and Oba) uses a static permittivity of 12.6 to 12.7 by axis. Of three sites it is on the one that is lowest at a charge of +1, by 0.01 and 0.10 eV in PBEsol. Its other charges were started only there, and on another site its levels may differ. Of the ten sites that Ge has, only three were calculated.", "VASP then ran DD-RSH-CAM on three of the defect's structures and on the perfect cell, with the atoms held. Those are the states that were stable in r²SCAN or might become so, and the hybrid hasn't tested any other charge. The valence-band top is the perfect cell's highest level, moved by r²SCAN's step from its k-point to the true top, and the gap of 1.0 eV is DD-RSH-CAM's by our DFT code. DD-RSH-CAM's share of exact exchange falls from 100% at short range to 8% at long range, which is the inverse of the crystal's electronic permittivity, and is half way between at 0.4 Å. Our DFT code then ran each of VASP's DD-RSH-CAM supercells again, with its own PAW files, starting from VASP's spins, and sought no other spin. The hybrid's energies and forces, the potentials for its size corrections and the perfect cell's levels are all our DFT code's. VASP's runs give only the shapes and heights of the defect's orbitals, which decide whether a state counts, and the atoms' shares of the spin.", "As the Fermi level rises through the gap, the defect's charge goes from +1 to 0, then −1. (+1/0) lies 0.13 eV above the valence-band top and 0.84 eV below the conduction-band bottom. (0/−1) lies 0.63 eV above the valence-band top and 0.35 eV below the conduction-band bottom.", "Counting from the valence-band top, the study from r²SCAN's energies, in HSE06's gap of 1.0 eV, has (+1/0) at 0.09 eV; (0/−1) at 0.72 eV. That puts (+1/0) 0.96 eV and (0/−1) 0.33 eV below HSE06's conduction-band bottom.", "At a charge of +1, it has 4 Si at 2.03 Å, where Ge had 4 Si at 2.40 Å. At a charge of 0, with one unpaired electron and 55% of the atoms' spin on one Si, it has 3 Si at 1.85 Å, where Ge had 4 Si at 2.40 Å (of which 1 Si is now 3.18 Å away), and lies 0.6 Å off the site. At a charge of −1, it has 3 Si at 1.83 Å, where Ge had 4 Si at 2.40 Å (of which 1 Si is now 3.13 Å away), and lies 0.8 Å off the site.", "The remaining notes are on the crystal's structure and ground state.", "At its size, the gap in r²SCAN is typically 20 to 40% too narrow, by our tests, and can be under half the real one."]}, "run_times": {"this_property": ["Our DFT code, r²SCAN DFPT permittivity and Born charges with their ground state (32 atoms, 80 k-points, further k-points of its own for the field's response): 6.1 min on 16 vCPUs (AMD EPYC).", "Our DFT code, RPA@r²SCAN dielectric matrix at one q-point with its ground state (32 atoms, 3 k-points, 2,788 empty bands, 100 eV screening cutoff): 10 min on 16 vCPUs (AMD EPYC).", "Our DFT code, DD-RSH-CAM single point (32 atoms, 20 k-points): 4.6 min on 32 vCPUs (AMD EPYC).", "Our DFT code, DD-RSH-CAM's screened stand-in single point with band energies (32 atoms, 20 k-points, bands at 3 k-points): 6.7 min on 32 vCPUs (AMD EPYC).", "Our DFT code, r²SCAN single point (32 atoms, 20 k-points): 22 s on 4 vCPUs (AMD EPYC).", "Our DFT code, HSE06 single point with band energies (32 atoms, 20 k-points, bands at 3 k-points): 5.2 min on 32 vCPUs (AMD EPYC).", "Our DFT code, r²SCAN single point with band energies (32 atoms, 48 k-points, bands at 4 k-points): 17 s on 16 vCPUs (AMD EPYC).", "Our DFT code, r²SCAN DFPT Γ-point phonons, permittivity and Born charges with their ground state (32 atoms, 80 k-points, further k-points of its own for the field's response): 23 min on 16 vCPUs (AMD EPYC).", "pydefect, finite-size charge corrections, 16 runs: 2 to 4 s each on 4 vCPUs (AMD EPYC), summing to 43 s.", "Our DFT code, DD-RSH-CAM single point of a supercell, 4 runs (96 atoms, 1 k-point): from 83 s to 3.6 min (spin-polarised) on 16 vCPUs (Intel Xeon), summing to 8.1 min.", "Its runs, timed or not, include those on the perfect crystal, and the semilocal search for the defect's structures."]}}